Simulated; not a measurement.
{"formula": "C12H20N2OSi", "space_group": "P2_1", "property": "electric field gradients and quadrupole couplings", "method": {"name": "r²SCAN+rVV10", "program": "dft", "known_error": "In our tests on 74 crystals, 83 quadrupole couplings of various elements lay typically 10% from the measured ones, and within 25% four times in five, though small ones can be far off."}, "notes": ["The gradients are for atoms at rest. Vzz is the tensor's principal value of largest size. A coupling is the size of eQVzz/h, for the isotope's tabulated quadrupole moment Q (Stone, IAEA, INDC(NDS)-0833, 2021). A site's number counts its element's sites in the structure's order.", "Our tests had no ²H, and no ¹⁴N in a molecule. Where water or a CH₃, NH₃ or NH₄ group turns, a measured coupling is an average, and can be far smaller.", "The remaining notes are on the crystal's structure and ground state.", "In a crystal of molecules, the gap in r²SCAN+rVV10 was typically 35 to 45% narrower than by G₀W₀ in our tests."], "caution": "Some of these results are doubtful; see the notes after them.", "structure": {"cell": {"a": 6.046, "b": 7.828, "c": 12.505, "beta": 99.84}, "sites": [["N", "2a", 0.1388, 0.0005, 0.1067], ["N", "2a", 0.3167, 0.9251, 0.1415], ["H", "2a", 0.0572, 0.7623, 0.5228], ["H", "2a", 0.037, 0.8418, 0.8446], ["H", "2a", 0.1077, 0.9379, 0.4418], ["H", "2a", 0.0517, 0.2875, 0.7772], ["H", "2a", 0.0648, 0.2001, 0.9935], ["H", "2a", 0.0807, 0.0894, 0.7131], ["H", "2a", 0.0702, 0.4623, 0.4607], ["H", "2a", 0.2373, 0.3608, 0.3266], ["H", "2a", 0.2303, 0.1405, 0.2986], ["H", "2a", 0.2276, 0.4993, 0.0395], ["H", "2a", 0.1915, 0.6171, 0.7554], ["H", "2a", 0.2932, 0.5675, 0.1768], ["H", "2a", 0.3098, 0.1749, 0.8039], ["H", "2a", 0.3648, 0.4507, 0.9013], ["H", "2a", 0.3513, 0.9151, 0.8812], ["H", "2a", 0.4157, 0.0589, 0.5456], ["H", "2a", 0.3703, 0.6739, 0.3691], ["H", "2a", 0.3792, 0.855, 0.6851], ["H", "2a", 0.4729, 0.7453, 0.5022], ["H", "2a", 0.4695, 0.1939, -0.0141], ["Si", "2a", 0.2677, 0.3174, 0.6252], ["C", "2a", 0.0205, 0.3745, 0.5203], ["C", "2a", 0.1388, 0.3118, 0.1558], ["C", "2a", 0.1681, 0.208, 0.7408], ["C", "2a", 0.1756, 0.1754, 0.0706], ["C", "2a", 0.2712, 0.265, 0.268], ["C", "2a", 0.2838, 0.457, 0.1228], ["C", "2a", 0.3715, 0.6004, 0.7537], ["C", "2a", 0.4302, 0.1894, 0.0677], ["C", "2a", 0.4783, 0.1866, 0.5694], ["C", "2a", 0.4998, 0.3507, 0.1369], ["C", "2a", 0.4817, 0.5314, 0.867], ["C", "2a", 0.5209, 0.2761, 0.2526], ["O", "2a", 0.4034, 0.4963, 0.6663]], "relaxed_in": "r²SCAN+rVV10", "starting_structure": "a measured one from the Crystallography Open Database"}, "values": {"sites": {"N1": {"Vzz_1e21_V_per_m2": -11.0, "asymmetry": 0.45, "Vzz_axis": "at 60° to its shortest bond (to N)", "isotope": "14N", "quadrupole_coupling_size_MHz": 5.45, "highest_NQR_line_MHz": 4.7}, "N2": {"Vzz_1e21_V_per_m2": -11.4, "asymmetry": 0.43, "Vzz_axis": "at 58° to its shortest bond (to N)", "isotope": "14N", "quadrupole_coupling_size_MHz": 5.62, "highest_NQR_line_MHz": 4.82}, "H1": {"Vzz_1e21_V_per_m2": 2.85, "asymmetry": 0.03, "isotope": "2H", "quadrupole_coupling_size_MHz": 0.197, "highest_NQR_line_MHz": 0.149}, "H2": {"Vzz_1e21_V_per_m2": 2.87, "asymmetry": 0.01, "isotope": "2H", "quadrupole_coupling_size_MHz": 0.198, "highest_NQR_line_MHz": 0.149}, "H3": {"Vzz_1e21_V_per_m2": 2.84, "asymmetry": 0.02, "isotope": "2H", "quadrupole_coupling_size_MHz": 0.196, "highest_NQR_line_MHz": 0.148}, "H4": {"Vzz_1e21_V_per_m2": 2.76, "asymmetry": 0.03, "isotope": "2H", "quadrupole_coupling_size_MHz": 0.191, "highest_NQR_line_MHz": 0.144}, "H5": {"Vzz_1e21_V_per_m2": 2.68, "asymmetry": 0.04, "isotope": "2H", "quadrupole_coupling_size_MHz": 0.185, "highest_NQR_line_MHz": 0.141}, "H6": {"Vzz_1e21_V_per_m2": 2.87, "asymmetry": 0.03, "isotope": "2H", "quadrupole_coupling_size_MHz": 0.198, "highest_NQR_line_MHz": 0.15}, "H7": {"Vzz_1e21_V_per_m2": 2.88, "asymmetry": 0.04, "isotope": "2H", "quadrupole_coupling_size_MHz": 0.199, "highest_NQR_line_MHz": 0.151}, "H8": {"Vzz_1e21_V_per_m2": 2.8, "asymmetry": 0.02, "isotope": "2H", "quadrupole_coupling_size_MHz": 0.193, "highest_NQR_line_MHz": 0.146}, "H9": {"Vzz_1e21_V_per_m2": 2.77, "asymmetry": 0.01, "isotope": "2H", "quadrupole_coupling_size_MHz": 0.191, "highest_NQR_line_MHz": 0.144}, "H10": {"Vzz_1e21_V_per_m2": 2.77, "asymmetry": 0.01, "isotope": "2H", "quadrupole_coupling_size_MHz": 0.192, "highest_NQR_line_MHz": 0.144}, "H11": {"Vzz_1e21_V_per_m2": 2.57, "asymmetry": 0.07, "isotope": "2H", "quadrupole_coupling_size_MHz": 0.178, "highest_NQR_line_MHz": 0.136}, "H12": {"Vzz_1e21_V_per_m2": 2.72, "asymmetry": 0.0, "isotope": "2H", "quadrupole_coupling_size_MHz": 0.188, "highest_NQR_line_MHz": 0.141}, "H13": {"Vzz_1e21_V_per_m2": 2.88, "asymmetry": 0.04, "isotope": "2H", "quadrupole_coupling_size_MHz": 0.199, "highest_NQR_line_MHz": 0.151}, "H14": {"Vzz_1e21_V_per_m2": 2.75, "asymmetry": 0.04, "isotope": "2H", "quadrupole_coupling_size_MHz": 0.19, "highest_NQR_line_MHz": 0.144}, "H15": {"Vzz_1e21_V_per_m2": 2.84, "asymmetry": 0.01, "isotope": "2H", "quadrupole_coupling_size_MHz": 0.196, "highest_NQR_line_MHz": 0.148}, "H16": {"Vzz_1e21_V_per_m2": 2.89, "asymmetry": 0.03, "isotope": "2H", "quadrupole_coupling_size_MHz": 0.2, "highest_NQR_line_MHz": 0.151}, "H17": {"Vzz_1e21_V_per_m2": 2.85, "asymmetry": 0.03, "isotope": "2H", "quadrupole_coupling_size_MHz": 0.197, "highest_NQR_line_MHz": 0.149}, "H18": {"Vzz_1e21_V_per_m2": 2.76, "asymmetry": 0.02, "isotope": "2H", "quadrupole_coupling_size_MHz": 0.191, "highest_NQR_line_MHz": 0.144}, "H19": {"Vzz_1e21_V_per_m2": 2.89, "asymmetry": 0.03, "isotope": "2H", "quadrupole_coupling_size_MHz": 0.2, "highest_NQR_line_MHz": 0.151}, "H20": {"Vzz_1e21_V_per_m2": 2.79, "asymmetry": 0.01, "isotope": "2H", "quadrupole_coupling_size_MHz": 0.193, "highest_NQR_line_MHz": 0.145}, "Si": {"Vzz_1e21_V_per_m2": 4.52, "asymmetry": 0.16}, "C1": {"Vzz_1e21_V_per_m2": -1.31, "asymmetry": 0.03}, "C2": {"Vzz_1e21_V_per_m2": 0.81, "asymmetry": 0.73}, "C3": {"Vzz_1e21_V_per_m2": -1.21, "asymmetry": 0.33}, "C4": {"Vzz_1e21_V_per_m2": 2.08, "asymmetry": 0.41}, "C5": {"Vzz_1e21_V_per_m2": -0.81, "asymmetry": 0.98}, "C6": {"Vzz_1e21_V_per_m2": 0.84, "asymmetry": 0.74}, "C7": {"Vzz_1e21_V_per_m2": 3.26, "asymmetry": 0.42}, "C8": {"Vzz_1e21_V_per_m2": -0.62, "asymmetry": 0.5}, "C9": {"Vzz_1e21_V_per_m2": -1.18, "asymmetry": 0.05}, "C10": {"Vzz_1e21_V_per_m2": -0.54, "asymmetry": 0.56}, "C11": {"Vzz_1e21_V_per_m2": 2.13, "asymmetry": 0.28}, "C12": {"Vzz_1e21_V_per_m2": -0.54, "asymmetry": 0.63}, "O": {"Vzz_1e21_V_per_m2": 16.3, "asymmetry": 0.42, "isotope": "17O", "quadrupole_coupling_size_MHz": 10.1, "highest_NQR_line_MHz": 2.93}}}, "ground_state": {"method": "r²SCAN+rVV10", "program": "dft", "energy_above_hull_meV_per_atom": 208, "magnetic_order": "none"}, "notes_on_the_results": {"notes": ["By Löwdin's projections, N1's p orbital along the axis of Vzz holds 1.56 electrons, and the two across it 1.04 each on average; N2's p orbital along the axis of Vzz holds 1.56 electrons, and the two across it 1.03 each on average. These counts move charge from anions to cations, so they compare only between sites with like neighbours, and to about 0.03 electron. In our tests such counts followed large changes of a gradient, but not always those of about 10%.", "Where the asymmetry is near 1, Vzz's sign and axis say little.", "The remaining notes are on the crystal's structure and ground state.", "Its volume ends 6% smaller than in the measured structure from which it began. The calculation leaves out thermal and zero-point expansion."]}, "run_times": {"this_property": ["r²SCAN+rVV10 single point with electric field gradients (72 atoms, 72 k-points): 30 s on 16 vCPUs (AMD EPYC).", "r²SCAN+rVV10 single point (72 atoms, 72 k-points): 54 s on 16 vCPUs (Intel Xeon).", "Together these used 22 vCPU-minutes."]}}